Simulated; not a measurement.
{"formula": "YBiSe3", "space_group": "R3m", "property": "phonon spectrum", "method": {"name": "harmonic phonons by finite displacements in r²SCAN+rVV10", "program": "The DFT code for the forces and phonopy 4.13 for the dynamical matrices, with our own scripts for the force constants, their interpolation and the sums", "known_error": "In our tests of r²SCAN on insulators without moments, the highest optical frequency at Γ, without any longitudinal shift, was typically 1.3% from the measured one (91 crystals) and the entropy at 298 K 1.2% (62), with nine in ten within about 6 and 4%, but one soft polar mode was 30% too low. Those tests had phonopy's usual interpolation, and not this one, which hasn't been tested against measurement. It's least sure for the softest sound waves, which it can make too stiff or too soft, and so for the displacements, above all in layers, chains or molecules."}, "notes": ["The force constants are from frozen waves at 4 distinct wavevectors, on a superlattice that is at least 8 Å across.", "The LO–TO splitting is from Born charges and ε∞ found by perturbation theory with r²SCAN.", "The optical frequencies at Γ are without the shift of the longitudinal modes.", "The sums over the modes are given whether or not the crystal survives to each temperature, and leave out anharmonicity and thermal expansion.", "An instability between the calculated wavevectors could be missed, as could a weak one to a uniform strain.", "The Debye temperature is that of a Debye spectrum with the same mean frequency, and can lie far from the usual one, which rests on the sound waves.", "Wavevectors q are in the reciprocal axes of the conventional cell.", "The vibrations are calculated without spin–orbit coupling, which can shift them with such heavy atoms.", "The remaining notes are on the crystal's structure and ground state.", "Without spin–orbit coupling, the gap in r²SCAN+rVV10 of a compound of Pb, Bi or Po can be far wider than the real one, as it is in PbTe and Bi₂Te₃.", "With spin–orbit coupling a gap in r²SCAN+rVV10 is usually too narrow, so it needn't be nearer the real one than the gap without."], "caution": "Some of these results are doubtful; see the notes after them.", "values": {"has_imaginary_modes": false, "highest_frequency_cm-1": 228, "optical_frequencies_at_gamma_cm-1": [44, 44, 82, 105, 105, 140, 140, 161, 177, 177, 186, 211], "highest_longitudinal_frequency_at_gamma_cm-1": 228, "frequencies_at_zone_boundary_cm-1": {"q = (0, 0, 3/2)": [17, 17, 34, 45, 45, 78, 103, 103, 141, 141, 166, 177, 177, 188, 227], "q = (1/2, 0, 1/2)": [50, 51, 70, 78, 85, 104, 111, 129, 134, 135, 154, 169, 175, 189, 215], "q = (0, 1/2, 1)": [51, 51, 71, 79, 85, 102, 111, 127, 135, 135, 155, 170, 175, 189, 216]}, "dispersion_cm-1": {"(ζ, 0, 0)": {"ζ = 0": [0, 0, 0, 44, 50, 82, 105, 129, 140, 150, 161, 177, 186, 211, 217], "ζ = 3/8*": [46, 49, 72, 77, 86, 106, 112, 127, 131, 141, 153, 173, 175, 186, 216], "ζ = 3/4*": [40, 43, 66, 68, 81, 97, 109, 130, 132, 151, 155, 176, 177, 190, 216], "ζ = 9/8*": [31, 32, 46, 51, 66, 77, 106, 131, 137, 147, 159, 177, 183, 202, 213], "ζ = 3/2": [51, 51, 71, 79, 85, 102, 111, 127, 135, 135, 155, 170, 175, 189, 216]}, "(ζ, ζ, 0)": {"ζ = 0": [0, 0, 0, 44, 50, 82, 105, 129, 140, 150, 161, 177, 186, 211, 217], "ζ = 1/6*": [40, 50, 68, 81, 82, 98, 111, 128, 129, 148, 154, 174, 179, 190, 213], "ζ = 1/4*": [47, 56, 73, 83, 94, 110, 117, 125, 130, 140, 148, 164, 184, 188, 205], "ζ = 1/3*": [49, 54, 74, 87, 93, 121, 122, 130, 130, 137, 139, 159, 182, 193, 199], "ζ = 1/2": [51, 51, 71, 79, 85, 102, 111, 127, 135, 135, 155, 170, 175, 189, 216]}, "(0, 0, ζ)": {"ζ = 0": [0, 0, 0, 44, 44, 88, 105, 105, 140, 140, 164, 177, 177, 189, 228], "ζ = 3/8*": [7, 7, 12, 44, 44, 86, 105, 105, 141, 141, 164, 177, 177, 189, 228], "ζ = 3/4*": [12, 12, 22, 44, 44, 83, 104, 104, 141, 141, 165, 177, 177, 188, 227], "ζ = 9/8*": [16, 16, 30, 44, 44, 80, 104, 104, 141, 141, 166, 177, 177, 188, 227], "ζ = 3/2": [17, 17, 34, 45, 45, 78, 103, 103, 141, 141, 166, 177, 177, 188, 227]}}, "density_of_states": {"bin_width_cm-1": 20, "percent_of_modes": [0, 3, 13, 10, 10, 11, 16, 11, 10, 10, 7, 0]}, "mean_frequency_cm-1": 123, "mean_frequency_by_element_cm-1": {"Y": 145, "Bi": 77, "Se": 130}, "debye_temperature_of_the_mean_frequency_K": 235, "widest_gap_cm-1": 0, "zero_point_energy_meV_per_atom": 22.8, "vibrational_free_energy_meV_per_atom": {"50 K": 22, "100 K": 16, "200 K": -10, "298 K": -48, "600 K": -206, "1000 K": -476}, "vibrational_entropy_J_per_K_mol_atoms": {"50 K": 6.4, "100 K": 16.9, "200 K": 31.7, "298 K": 41.2, "600 K": 58.3, "1000 K": 71.0}, "isochoric_heat_capacity_J_per_K_mol_atoms": {"50 K": 10.8, "100 K": 19.0, "200 K": 23.2, "298 K": 24.1, "600 K": 24.7, "1000 K": 24.9}, "isochoric_specific_heat_at_298_K_J_per_g_K": 0.225, "mean_on_site_force_constant_N_per_m": {"Y": 127, "Bi": 96, "Se": 87}, "rms_displacement_along_one_axis_at_298_K_Å": {"Y": 0.093, "Bi": 0.109, "Se": 0.099}, "rms_displacement_along_one_axis_at_0_K_Å": {"Y": 0.041, "Bi": 0.037, "Se": 0.044}, "rms_displacement_by_axis_at_298_K_Å": {"Y": {"c": 0.106, "perpendicular to c": 0.085}, "Bi": {"c": 0.124, "perpendicular to c": 0.101}, "Se": {"c": 0.105, "perpendicular to c": 0.096}}}, "structure": {"cell": {"a": 4.126, "c": 29.045}, "sites": [["Y", "3a", 0, 0, 0], ["Bi", "3a", 0, 0, 0.201], ["Se", "3a", 0, 0, 0.3815], ["Se", "3a", 0, 0, 0.6048], ["Se", "3a", 0, 0, 0.8151]], "relaxed_in": "r²SCAN+rVV10", "starting_structure": "a calculated one, made by putting other elements into a structure from the Materials Project or the Crystallography Open Database and relaxing it with the learned potential PET-OMat"}, "ground_state": {"method": "r²SCAN+rVV10", "program": "dft", "energy_above_hull_meV_per_atom": 36, "magnetic_order": "none"}, "notes_on_the_results": {"notes": ["For the interpolation, each force constant, apart from the dipoles' part, which is summed by Ewald's method, is shared among its pair's periodic images, with weights that fall as the seventh power of their distance, and the shares are then adjusted to meet Born and Huang's conditions of rotational invariance and zero stress. That leaves the modes at the superlattice's own wavevectors as they were calculated.", "The zone's boundary is listed only where a wave doubles the cell. The softest mode there has 51% of its kinetic energy on Bi, 37% on Se and 12% on Y, and moves the atoms mostly perpendicular to c. Bi moves furthest.", "The spectrum has no gap wider than 6 cm⁻¹.", "The displacements are rough, since they rest on long waves that slide layers, chains or molecules past one another.", "The dispersion's lines are in the reciprocal axes of the conventional cell, and run from Γ up to the wave that doubles the primitive cell. A point with * is interpolated, which is least sure for the lowest branches, and can make a real mode imaginary, or an imaginary one real. At ζ = 0 the longitudinal modes have their shift for that direction. On a superlattice under 10 Å across, a low mode with * can be off by half or more, as one was in our test of HfVGe."]}, "run_times": {"this_property": ["r²SCAN+rVV10 single point, 11 runs (5 atoms, 200 k-points): 19 to 45 s each on 4 vCPUs (Intel Xeon), summing to 6.5 min.", "r²SCAN+rVV10 single point, 25 runs (10 atoms, 100 k-points): 8 to 25 s each on 16 vCPUs, summing to 5.7 min.", "r²SCAN DFPT permittivity and Born charges with their ground state (5 atoms, 200 k-points, further k-points of its own for the field's response): 26 s on 4 vCPUs (AMD EPYC).", "phonopy, phonon spectrum and thermal properties from given force constants (5 atoms): 2 s on 4 vCPUs (AMD EPYC).", "phonopy, phonon spectrum and thermal properties from given force constants (5 atoms): 3 s on 1 vCPU (Intel Xeon).", "phonopy, phonon density of states from given force constants (5 atoms): 1 s on 1 vCPU (Intel Xeon).", "phonopy, phonon dispersion from given force constants (5 atoms): 1 s on 1 vCPU (Intel Xeon).", "Together these used 2.0 vCPU-hours."]}}